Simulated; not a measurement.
{"formula": "CaNbF6", "space_group": "C2/m", "property": "surface energy and band edges", "of": {"face": "(1 1 -1)", "termination": "F, with CaNbF4 at 1.98 Å beneath it as cut"}, "method": {"name": "r²SCAN on a slab, with HSE06 for the band edges that are marked so", "program": "dft", "known_error": "Magnets with a gap are untested, and on ten faces of other crystals ionisation energies were on average 0.8 eV too low in r²SCAN and 0.4 eV off in HSE06, and up to 1.7 and 1.1 too low."}, "notes": ["The slab was started in the crystal's magnetic order, and no other was tried at the face.", "The band edges are the crystal's own, and leave out the face's states in the gap.", "The moments are sizes, for each element's outermost atoms, however deep those lie. Each is within a sphere whose radius is about 0.4 of its atom's shortest bond, so a change in that bond at the face changes the value by that alone.", "The cut breaks 5.6 Ca–F (2.25 Å) bonds per nm², for the two new faces together.", "The slab's atoms weren't shaken in DFT, so any distortion that orders the orbitals at the face may have been missed. In our tests with a U on six faces whose ions have a choice of orbitals, shaking lowered two surface energies, by 12 and 23%.", "The slab is bare and stoichiometric. A learned potential (PET-OMat) chose its cut and starting positions, from which r²SCAN relaxed it, with its middle held. A reconstruction may have been missed.", "The remaining notes are on the crystal's structure and ground state.", "r²SCAN can choose the wrong magnetic order, or give one to a crystal that really has none."], "caution": "Some of these results are doubtful; see the notes after them.", "structure": {"cell": {"a": 10.017, "b": 6.092, "c": 5.872, "beta": 122.55}, "sites": [["Ca", "2a", 0, 0, 0], ["Nb", "2d", 0, 0.5, 0.5], ["F", "4i", 0.2665, 0, 0.2531], ["F", "8j", 0.0006, 0.2624, 0.7312]], "relaxed_in": "r²SCAN", "starting_structure": "a calculated one, made by putting other elements into a structure from the Materials Project or the Crystallography Open Database and relaxing it with the learned potential PET-OMat", "slab": {"atoms": 160, "thickness_A": 21.1, "surface_cell": {"a": 12.2, "b": 13.21, "gamma": 62.5}}}, "values": {"surface_energy_J_per_m2": 0.27, "ionisation_energy_eV": 4.6, "electron_affinity_eV": 3.91, "ionisation_energy_hse06_eV": 5.69, "electron_affinity_hse06_eV": 3.45, "gap_at_face_eV": 0.32, "filled_surface_states_above_valence_top_eV": 0.37, "tensile_surface_stress_averaged_over_directions_N_per_m": 0.2, "outer_atoms_move_out_from_slab_middle_A": {"F": -0.02}, "moment_within_spheres_of_topmost_atoms_μB": {"Nb": 0.44}, "their_moment_within_spheres_in_the_crystal_μB": {"Nb": 0.49}}, "ground_state": {"method": "r²SCAN", "program": "dft", "energy_above_hull_meV_per_atom": 28, "magnetic_order": "ferromagnetic", "kind_of_order_is_decided_in_this_method": false}, "notes_on_the_results": {"notes": ["The surface stress isn't converged with thickness: a thinner slab gives 0.5 N/m.", "The remaining notes are on the crystal's structure and ground state.", "The crystal's structure is within 0.1 Å of space group R-3m.", "The crystal's relaxation began in space group Fm-3m with 8 atoms in the primitive cell, and didn't keep that symmetry.", "The magnetic order is undecided, since the lowest states are too close to rank with confidence.", "The gap depends on the order: in r²SCAN and on the same k-points, another state, with opposed spins and no net moment, has a gap that is 0.07 eV wider.", "Without a U, the gap in r²SCAN of a compound with moments on an open d shell can be several times too narrow."]}, "run_times": {"this_property": ["The learned potential PET-OMat, first guess at the structure, which DFT may not use (32 atoms): 13 s on 4 vCPUs (Intel Xeon).", "The learned potential PET-OMat, screening and relaxations of candidate slabs, 5 runs: from 9 s (at most 96 atoms) to 7.5 min (at most 96 atoms, 7 faces) on 16 vCPUs, summing to 20 min.", "r²SCAN relaxation in a fixed cell, 6 runs (spin-polarised, cell with vacuum): from 1.9 min (96 atoms, 4 k-points, 7 steps) to 19 min (128 atoms, 8 k-points, 8 steps) on 16 vCPUs, summing to 48 min.", "r²SCAN relaxation in a fixed cell (192 atoms, 8 k-points, spin-polarised, cell with vacuum, 8 steps): 11 min on 32 vCPUs (AMD EPYC).", "r²SCAN single point, 11 runs (spin-polarised): from 32 s (32 atoms, 72 k-points) to 12 min (192 atoms, 18 k-points, cell with vacuum) on 16 vCPUs, summing to 38 min.", "r²SCAN single point with band energies, 2 runs (160 atoms, spin-polarised, cell with vacuum): 7.3 min (10 k-points, bands at 10 k-points) and 8.7 min (9 k-points, bands at 14 k-points) on 16 vCPUs (AMD EPYC).", "r²SCAN single point with band energies, 2 runs (8 atoms, bands at 1 k-point, spin-polarised): 10 s (48 k-points) and 18 s (5×5×5 k-mesh) on 4 vCPUs (Intel Xeon).", "r²SCAN single point with band energies (192 atoms, 18 k-points, bands at 10 k-points, spin-polarised, cell with vacuum): 14 min on 32 vCPUs (Intel Xeon).", "HSE06 single point with band energies (8 atoms, 48 k-points, bands at 5 k-points, spin-polarised): 34 s on 16 vCPUs (Intel Xeon).", "HSE06 single point, 2 runs (96 atoms, spin-polarised, cell with vacuum): 11 min (3 k-points) and 17 min (4 k-points) on 16 vCPUs (AMD EPYC).", "Together these used 53 vCPU-hours.", "These runs were for 3 cuts of its faces together."]}}